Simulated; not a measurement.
{"formula": "SbOBr", "space_group": "C2/m", "property": "band gap", "method": {"name": "HSE06, without phonons or spin–orbit coupling, but for the values that name the coupling", "program": "dft", "known_error": "In our tests on 31 oxides and halides of Zn, Cd, Ga, In, Ge, Sn or Sb, HSE06's gap was nearly always narrower than the measured one, by 0.55 eV on average."}, "notes": ["The change that spin–orbit coupling makes to the gap is from HSE06 made self-consistent with it.", "Coordinates of k are in the reciprocal axes of the conventional cell."], "structure": {"cell": {"a": 11.114, "b": 4.126, "c": 6.519, "beta": 108.6}, "sites": [["Sb", "4i", 0.1892, 0, 0.288], ["O", "4i", 0.2661, 0, 0.6112], ["Br", "4i", 0.3991, 0, 0.1905]], "relaxed_in": "r²SCAN+rVV10", "starting_structure": "a calculated one from the Alexandria database"}, "values": {"band_gap_eV": 3.02, "gap_type": "direct", "valence_top_at": "zone-boundary point k = (1, 0, −0.5)", "conduction_bottom_at": "zone-boundary point k = (1, 0, −0.5)", "least_direct_gap_eV": 3.02, "band_gap_with_spin_orbit_eV": 2.98, "least_direct_gap_with_spin_orbit_eV": 2.98}, "ground_state": {"method": "r²SCAN+rVV10", "program": "dft", "energy_above_hull_meV_per_atom": 7, "band_gap_eV": 2.48, "band_gap_with_spin_orbit_eV": 2.45, "magnetic_order": "none"}, "notes_on_the_results": {"notes": ["The remaining notes are on the crystal's structure and ground state.", "The crystal's relaxation began in space group P-1 with 6 atoms in the primitive cell, and ended within 0.03 Å of the higher symmetry of space group C2/m.", "The crystal lies 7 meV per atom above another structure of this formula, one from the Materials Project in space group P2_1/c, whose strongest bonds, judged by their lengths, form a three-dimensional network."]}, "run_times": {"this_property": ["HSE06 single point with band energies, 2 runs (6 atoms): 6 s (30 k-points, bands at 1 k-point) and 7 s (72 k-points, bands at 4 k-points) on 16 vCPUs (AMD EPYC).", "HSE06+SOC single point with band energies (6 atoms, 30 k-points, bands at 1 k-point): 15 s on 16 vCPUs (AMD EPYC).", "Together these used 7.5 vCPU-minutes."]}}